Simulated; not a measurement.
{"formula": "C8H8Cu2N8", "space_group": "P2_1/c", "property": "surface energy and band edges", "of": {"face": "(1 0 -2)", "termination": "N (out of CNH), with CH (out of CNH) at 0.95 Å and H at 1.47 Å beneath it as cut"}, "method": {"name": "r²SCAN+rVV10 on a slab, with HSE06 for the band edges that are marked so", "program": "dft", "known_error": "In our tests on ten faces, ionisation energies were on average 0.4 eV off in HSE06 and 0.8 in r²SCAN, and up to 1.1 and 1.7 too low (MgO), and seven faces' affinities 0.3 and 0.4 eV off on average, and up to 0.9 and 1.2; the surface energy is untested."}, "notes": ["The band edges are the crystal's own, and leave out the face's states in the gap.", "The cut isn't flat, but goes round some atoms.", "The cut breaks 2.9 Cu–N (1.95 Å) bonds per nm², for the two new faces together.", "The slab is bare and stoichiometric. A learned potential (PET-OMat) chose its cut and starting positions, from which r²SCAN+rVV10 relaxed it, with its middle held. A reconstruction may have been missed.", "The remaining notes are on the crystal's structure and ground state.", "The gap in r²SCAN+rVV10 is typically 20 to 30% too narrow, by our tests."], "caution": "Some of these results are doubtful; see the notes after them.", "structure": {"cell": {"a": 5.961, "b": 12.711, "c": 8.429, "beta": 118.93}, "sites": [["Cu", "4e", 0.038, 0.1526, 0.4962], ["C", "4e", 0.0302, 0.0286, 0.0878], ["C", "4e", 0.0597, 0.2461, 0.3364], ["C", "4e", 0.4382, 0.5622, 0.8049], ["C", "4e", 0.479, 0.1013, 0.2545], ["N", "4e", 0.0555, 0.2013, 0.7207], ["N", "4e", 0.2914, 0.5657, 0.1319], ["N", "4e", 0.304, 0.0234, 0.2118], ["N", "4e", 0.3176, 0.0388, 0.6004], ["H", "4e", 0.0227, 0.6115, 0.4368], ["H", "4e", 0.0694, 0.0083, 0.8468], ["H", "4e", 0.3504, 0.637, 0.8017], ["H", "4e", 0.4294, 0.1803, 0.202]], "relaxed_in": "r²SCAN+rVV10", "starting_structure": "a measured one from the Crystallography Open Database", "slab": {"atoms": 260, "thickness_A": 20.4, "surface_cell": {"a": 10.77, "b": 12.71, "gamma": 90.0}}}, "values": {"surface_energy_J_per_m2": 0.33, "ionisation_energy_eV": 5.97, "electron_affinity_eV": 3.23, "ionisation_energy_hse06_eV": 6.83, "electron_affinity_hse06_eV": 2.74, "gap_at_face_eV": 2.26, "filled_surface_states_above_valence_top_eV": 0.48, "tensile_surface_stress_averaged_over_directions_N_per_m": 0.0, "outer_atoms_move_out_from_slab_middle_A": {"N": -0.22}}, "ground_state": {"method": "r²SCAN+rVV10", "program": "dft", "energy_above_hull_meV_per_atom": 247, "magnetic_order": "none"}, "notes_on_the_results": {"notes": ["Relaxed in a learned potential, the crystal itself gains a little by distorting, which may have lowered this surface energy by up to 0.02 J/m²."]}, "run_times": {"this_property": ["The learned potential PET-OMat, first guess at the structure, which DFT may not use (52 atoms): 29 s on 4 vCPUs (AMD EPYC).", "The learned potential PET-OMat, screening and relaxations of candidate slabs, 4 runs: from 5.0 min (at most 128 atoms, 1 face) to 17 min (at most 128 atoms, 6 faces) on 16 vCPUs (Intel Xeon), summing to 44 min.", "r²SCAN+rVV10 relaxation in a fixed cell, 8 runs (cell with vacuum): from 53 s (104 atoms, 9 k-points, 6 steps) to 2.5 min (156 atoms, 6 k-points, 13 steps) on 16 vCPUs, summing to 13 min.", "r²SCAN+rVV10 single point, 16 runs: from 10 s (52 atoms, 24 k-points) to 86 s (260 atoms, 4 k-points, cell with vacuum) on 16 vCPUs, summing to 8.0 min.", "r²SCAN+rVV10 single point with band energies, 6 runs: from 7 s (52 atoms, 12 k-points, bands at 1 k-point) to 3.2 min (260 atoms, 4 k-points, bands at 12 k-points, cell with vacuum) on 16 vCPUs, summing to 8.9 min.", "HSE06 single point with band energies (52 atoms, 24 k-points, bands at 4 k-points): 38 s on 32 vCPUs (AMD EPYC).", "HSE06 single point, 4 runs (cell with vacuum): from 40 s (52 atoms, 6 k-points) to 2.2 min (156 atoms, 2 k-points) on 16 vCPUs (AMD EPYC), summing to 6.0 min.", "Together these used 22 vCPU-hours.", "These runs were for 4 cuts of its faces together."]}}